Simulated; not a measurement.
{"formula": "GaSe", "space_group": "P6_3mc", "property": "point defect", "of": {"defect": "O on Se's site", "site": ["Se", "2b", "1/3", "2/3", 0.6116]}, "method": {"name": "HSE06 supercell at one k-point, with the atoms held where r²SCAN+rVV10 left them after a search in PBEsol, and corrected for its size", "program": "VASP 6.6.1, with our DFT code for the band gap and the permittivities, and pydefect 0.10.1 for the correction"}, "notes": ["An electron that might trap itself beside it wasn't sought.", "The remaining notes are on the crystal's structure and ground state.", "The gap in r²SCAN+rVV10 is typically 20 to 30% too narrow, by our tests."], "caution": "Some of these results are doubtful; see the notes after them.", "values": {"stable_charges": null, "transition_levels": null}, "structure": {"cell": {"a": 3.755, "c": 32.175}, "sites": [["Ga", "2a", 0, 0, 0], ["Ga", "2a", 0, 0, 0.0756], ["Ga", "2b", "1/3", "2/3", 0.2496], ["Ga", "2b", "1/3", "2/3", 0.3252], ["Se", "2a", 0, 0, 0.2137], ["Se", "2a", 0, 0, 0.3612], ["Se", "2b", "1/3", "2/3", 0.464], ["Se", "2b", "1/3", "2/3", 0.6116]], "relaxed_in": "r²SCAN+rVV10", "starting_structure": "a measured one from the Crystallography Open Database"}, "ground_state": {"method": "r²SCAN+rVV10", "program": "our DFT code", "energy_above_hull_meV_per_atom": 0, "magnetic_order": "none"}, "notes_on_the_results": {"notes": ["Charges from +2 to −2 were calculated, in a supercell of 144 atoms whose images lie 11.3 Å apart. There, at one mean-value k-point, away from Γ, VASP relaxed 16 defect structures with PBEsol, and then, with r²SCAN+rVV10, the best at each charge that the defect held. A relaxation stops, often at its first step in the second functional, once it is predicted to gain under 4 meV more in the first or 8 meV in the second, and that gain is counted. One that runs out of steps may have up to 50 meV left. The size correction (after Kumagai and Oba) uses a static permittivity taken as 6.0 to 10.3 by axis. In our DFT code's perturbation theory with r²SCAN a polar vibration is too near zero in frequency to fix the permittivity, and that vibration is taken as real and very soft. Of three sites it is on the one that is lowest at a charge of 0, by 0.00 and 0.00 eV in PBEsol. Its other charges were started only there, and on another site its levels may differ. Of the four sites that Se has, only three were calculated.", "VASP then ran HSE06 on two of the defect's structures and on the perfect cell, with the atoms held. Those are the states that were stable in r²SCAN or might become so, and the hybrid hasn't tested any other charge. The valence-band top is the perfect cell's highest level, moved by r²SCAN's step from its k-point to the true top, and the gap of 1.9 eV is HSE06's by our DFT code.", "Its levels in HSE06 aren't settled, since not every run finished soundly.", "Counting from the valence-band top, the study from r²SCAN+rVV10's energies, in the same gap, has no level in the gap.", "These further numbers aren't settled. HSE06 has only a state at a charge of 0, and so no level."], "on_the_method": {"known_error": "This sort of defect wasn't checked systematically, but donors' levels deeper than 0.1 eV were 0.3 eV from measured ones on average, and anion vacancies' 0.5 eV."}}, "run_times": {"this_property": ["Our DFT code, r²SCAN single point, 2 runs (16 atoms): 11 s (36 k-points) and 18 s (200 k-points) on 4 vCPUs (AMD EPYC).", "Our DFT code, r²SCAN single point with band energies, 2 runs (16 atoms, 36 k-points): 21 s (bands at 42 k-points) and 29 s (bands at 3 k-points) on 4 vCPUs.", "Our DFT code, HSE06 single point with band energies (16 atoms, 49 k-points, bands at 3 k-points): 3.7 min on 16 vCPUs (Intel Xeon).", "Our DFT code, r²SCAN single point with band energies (16 atoms, 64 k-points, bands at 4 k-points): 18 s on 4 vCPUs (Intel Xeon 6975P-C).", "Our DFT code, r²SCAN DFPT Γ-point phonons, permittivity and Born charges with their ground state (16 atoms, 64 k-points, 288-point k-mesh for the density and further k-points of its own for the field's response): 3.0 min on 16 vCPUs (AMD EPYC).", "pydefect, finite-size charge corrections, 13 runs: 2 to 4 s each on 4 vCPUs (Intel Xeon), summing to 36 s.", "Its runs, timed or not, include those on the perfect crystal, and the semilocal search for the defect's structures."]}}